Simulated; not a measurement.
{"formula": "Sr5Si7", "space_group": "P-62m", "property": "relaxed structure and formation energy", "method": {"name": "r²SCAN", "program": "dft", "known_error": "On alloys and other crystals with few anions or none in our tests, it missed measured formation enthalpies by 0.05 eV per atom and volumes by 1.5% on average. Its competing phases and elements may have used any of our builds. Put on one zero, their energies agreed within 0.13 meV per atom in nine of ten, but about one magnetic run in fifty ended in another state."}, "notes": ["A learned potential took the relaxation's first steps, and DFT finished it. No distortion of lower symmetry was looked for, except any that an order of spins or orbitals brings, so the crystal may be unstable against one.", "The hull is built from a list of measured and predicted phases of these elements, in the same method. Most of those were relaxed by a learned potential and then loosely by DFT, which in a few left the potential's cell as it was.", "The states at the Fermi level are averaged over about 0.1 eV.", "A label such as Sr1 counts that element's sites, in the structure's order.", "The formation energy is relative to fcc Sr (ferromagnetic in r²SCAN, unlike the real metal; the moments lower that metal by about 8 meV per Sr atom) and diamond Si.", "Our list of phases has no other structure of this formula, so none was compared."], "structure": {"cell": {"a": 9.282, "c": 4.097}, "sites": [["Sr", "2c", "1/3", "2/3", 0], ["Sr", "3g", 0.2598, 0, 0.5], ["Si", "1a", 0, 0, 0], ["Si", "3f", 0.7381, 0, 0], ["Si", "3g", 0.5949, 0, 0.5]], "relaxed_in": "r²SCAN", "before_relaxation": {"source": "a calculated one, made by putting other elements into a structure from the Materials Project or the Crystallography Open Database and relaxing it with the learned potential PET-OMat", "space_group": "P-62m", "cell": {"a": 9.31, "c": 4.079}, "sites": [["Sr", "2c", "1/3", "2/3", 0], ["Sr", "3g", 0.2598, 0, 0.5], ["Si", "1a", 0, 0, 0], ["Si", "3f", 0.7355, 0, 0], ["Si", "3g", 0.5926, 0, 0.5]]}}, "values": {"formation_energy_eV_per_atom": -0.466, "energy_above_hull_meV_per_atom": 19, "cohesive_energy_eV_per_atom": 3.94, "band_gap_eV": 0.0, "states_at_fermi_level_per_eV_per_atom": 0.23, "unenhanced_sommerfeld_coefficient_mJ_per_K2_per_mol_of_atoms": 0.53, "density_g_per_cm3": 3.45, "volume_Å3_per_atom": 25.47, "magnetic_order": "none", "dimensions_of_bonding": 3, "is_polar": false, "nearest_neighbours_Å": {"Si–Si": 2.43, "Sr–Si": 3.11}, "neighbours": {"Sr1": "9 Si (3 at 3.47 and 6 at 3.49 Å) and 8 Sr (6 at 4.04 and 2 at 4.10 Å)", "Sr2": "9 Si at 3.11 to 3.30 Å and 8 Sr (4 at 4.04, 2 at 4.10 and 2 at 4.18 Å)", "Si1": "3 Si at 2.43 Å and 6 Sr at 3.16 Å", "Si2": "3 Si (1 at 2.43 and 2 at 2.44 Å) and 6 Sr (4 at 3.17 and 2 at 3.47 Å)", "Si3": "2 Si at 2.44 Å (114° apart) and 7 Sr (1 at 3.11, 2 at 3.30 and 4 at 3.49 Å)"}, "lowest_mixture_of_other_formulas": [{"formula": "SrSi2", "space_group": "P4_132", "share_of_atoms": 0.5, "formation_energy_eV_per_atom": -0.424, "structure_is_from": "the Materials Project"}, {"formula": "SrSi", "space_group": "Cmcm", "share_of_atoms": 0.5, "formation_energy_eV_per_atom": -0.547, "structure_is_from": "the Materials Project"}], "energy_above_that_mixture_meV_per_atom": 19}, "notes_on_the_results": {"notes": ["No moments survive from a start with parallel spins.", "Its electrons could fill whole bands, but these overlap the next by at least 0.82 eV."]}, "run_times": {"relaxation_and_ground_state": ["The learned potential PET-MAD, first guess at the structure, which DFT may not use (12 atoms): 12 s on 4 vCPUs (AMD EPYC).", "r²SCAN single point, 4 runs (12 atoms): from 10 s (144 k-points, light settings) to 21 s (324 k-points) on 4 vCPUs (AMD EPYC), summing to 66 s.", "r²SCAN relaxation (12 atoms, 144 k-points, 5 steps): 13 s on 16 vCPUs (AMD EPYC).", "r²SCAN single point with band energies (12 atoms, 250 k-points, bands at 92 k-points): 12 s on 16 vCPUs (AMD EPYC).", "Together these used 12 vCPU-minutes."]}}